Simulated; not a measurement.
{"formula": "Ag2AuSiS4", "space_group": "I-42m", "property": "plasma frequency and Fermi velocity", "method": {"name": "r²SCAN", "program": "The DFT code and BoltzTraP2 26.3.1", "known_error": "In our tests on 28 metals, its plasma frequencies missed the measured ones by 13% in the median and were mostly too high, most of all in the magnets Fe and FeSn, at 1.7 and 2.6 times the measured."}, "notes": ["BoltzTraP2 interpolated the bands from 114 irreducible k-points. The sums over the Fermi surface are at 300 K, without spin–orbit coupling. The plasma frequency is Drude's, unscreened. All electrons are taken to have one mean free path λ, which isn't calculated. Correlations that make electrons heavier are left out."], "structure": {"cell": {"a": 5.549, "c": 11.182}, "sites": [["Ag", "4d", 0, 0.5, 0.25], ["Au", "2a", 0, 0, 0], ["Si", "2b", 0, 0, 0.5], ["S", "8i", 0.2224, 0.2224, 0.3908]], "relaxed_in": "r²SCAN", "starting_structure": "a calculated one from the Alexandria database"}, "values": {"plasma_frequency_eV": 2.05, "rms_fermi_velocity_1e5_m_per_s": 2.15, "resistivity_times_mean_free_path_1e-16_ohm_m2": 26.5, "lowest_plasma_frequency_eV": 1.26, "highest_plasma_frequency_eV": 2.35, "resistivity_times_mean_free_path_along_best_axis_1e-16_ohm_m2": 20.3, "resistivity_times_mean_free_path_along_worst_axis_1e-16_ohm_m2": 67.8}, "ground_state": {"method": "r²SCAN", "program": "dft", "energy_above_hull_meV_per_atom": 92, "magnetic_order": "none"}, "notes_on_the_results": {"notes": ["The plasma frequency is 2.35 eV in the ab plane and 1.26 along c, with a root mean square of 2.05. On their own k-mesh, these sums have 0.75 states per eV and atom at the Fermi level.", "The resistivity times λ is 20.3 × 10⁻¹⁶ Ω m² in the ab plane and 67.8 along c, with a harmonic mean of 26.5."]}, "run_times": {"this_property": ["r²SCAN single point with band energies, 2 runs (8 atoms, 245 k-points): 12 s (bands at 50 k-points) and 20 s (bands at 114 k-points) on 4 vCPUs (AMD EPYC).", "r²SCAN single point with band energies (8 atoms, 245 k-points, bands at 320 k-points): 21 s on 16 vCPUs (AMD EPYC).", "BoltzTraP2, band interpolation and Boltzmann transport, 2 runs (8 atoms, 3 bands): 2 s (50 irreducible k-points) and 2 s (114 irreducible k-points) on 4 vCPUs (Intel Xeon).", "Together these used 8.0 vCPU-minutes."]}}